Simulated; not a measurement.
{"formula": "Ca4Mg4Ru3H22", "space_group": "P-43m", "property": "refractive index and optical absorption", "method": {"name": "r²SCAN by independent particles, moved to HSE06's gap, without excitons, local fields, phonons or spin–orbit coupling", "program": "dft", "known_error": "In our tests on 54 crystals with direct gaps over 1.2 eV, it missed the refractive index measured below the gap by 3% on average, while Abbe numbers were about a quarter too high, and absorption near the edge was often only half the measured."}, "notes": ["If this gap lies between the filled and the empty d levels of Ru, excitations within that shell can absorb light far below it.", "The onsets share the error of HSE06's gap. In our tests on 13 compounds of Ru, Rh or Os without moments, to which it gave under 2.3 eV, HSE06's gap was always wider than the measured one, by 0.35 eV on average.", "The remaining notes are on the crystal's structure and ground state.", "The gap in r²SCAN is typically 20 to 30% too narrow, by our tests."], "values": {"refractive_index_at_long_wavelengths": 2.06, "electronic_permittivity": 4.26, "refractive_index_at_589_nm": 2.12, "abbe_number": 27, "onset_of_direct_absorption_at_1_per_μm_eV": 4.3, "onset_above_band_gap_eV": 0.41, "onset_of_direct_absorption_at_10_per_μm_eV": 5.18, "direct_absorption_at_589_nm_per_μm": 0, "efficiency_of_an_ideal_solar_cell_0.5_μm_thick_by_direct_absorption_percent": 0.0}, "structure": {"cell": {"a": 6.809}, "sites": [["Ca", "4e", 0.2042, 0.2042, 0.2042], ["Mg", "4e", 0.7119, 0.7119, 0.7119], ["Ru", "3c", 0, 0.5, 0.5], ["H", "4e", 0.8705, 0.8705, 0.8705], ["H", "6g", 0.2468, 0.5, 0.5], ["H", "12h", 0.2523, 0.5, 0]], "relaxed_in": "r²SCAN", "starting_structure": "a guess, made by putting other elements into another crystal's structure, and relaxing or resizing it with learned potentials"}, "ground_state": {"method": "r²SCAN", "program": "dft", "energy_above_hull_meV_per_atom": 0, "magnetic_order": "none"}, "notes_on_the_results": {"notes": ["Every transition is moved up by 1.04 eV, which makes the least direct gap 3.89 eV, as in HSE06. That is also its band gap.", "The transition across r²SCAN's least direct gap, at Γ, is forbidden or nearly so: its Kane energy 2|p|²/m is under 0.01 eV. The first transition at that point whose mean Kane energy is 1 eV or more lies 1.27 eV higher.", "Direct absorption that is under 1 per μm, but can still matter in a thick piece, begins at the least direct gap of 3.89 eV.", "Up to 11 eV, the mean ε₂, smoothed by 0.1 eV, has peaks of 8.1 at 6.9 eV and 5.7 at 9.3 eV."]}, "run_times": {"this_property": ["HSE06 single point (33 atoms, 32 k-points): 34 s on 16 vCPUs (Intel Xeon).", "r²SCAN single point with independent-particle optics (33 atoms, 54 k-points, 189 bands, k·p interpolation between the k-points): 98 s on 4 vCPUs (Intel Xeon).", "r²SCAN single point with independent-particle optics (33 atoms, 54 k-points, 1 k-point for the optics, 82 empty bands): 45 s on 4 vCPUs (Intel Xeon).", "Together these used 19 vCPU-minutes."]}}